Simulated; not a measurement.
{"formula": "Mg5AgIn4", "space_group": "P4/mmm", "property": "surface energy and work function", "of": {"face": "(1 0 0)", "terminations": ["5 Mg, with AgIn4 at 1.62 Å beneath it as cut", "AgIn4, with 5 Mg at 1.62 Å beneath it as cut"]}, "method": {"name": "r²SCAN on a slab", "program": "dft", "known_error": "In our r²SCAN tests, work functions were 0.2 eV too low on average and up to 0.7 (37 faces of 16 crystals), and five elements' mean surface energies within 21% of measurement; compounds' are untested."}, "notes": ["The surface stress is rough: in our test on one face of a metal, it went from 0.8 to 1.9 N/m with the mesh and the thickness.", "The slab's two sides differ, so its energy and stress are their means, and any pair of numbers is in the order of the terminations.", "The slab is bare and stoichiometric. A learned potential (PET-OMat) chose its cut and starting positions, from which r²SCAN relaxed it, with its middle held. A reconstruction may have been missed, and no other thickness was tried."], "caution": "The crystal's structure or ground state is in some doubt; see the notes after the results.", "values": {"mean_surface_energy_J_per_m2": 0.76, "work_function_eV": [3.52, 4.05], "mean_tensile_surface_stress_averaged_over_directions_N_per_m": 0.9, "outer_atoms_move_out_from_slab_middle_A": [{"Mg": -0.07}, {"Ag": -0.12, "In": {"least": -0.07, "greatest": 0.04}}]}, "structure": {"cell": {"a": 3.231, "c": 20.891}, "sites": [["Mg", "1a", 0, 0, 0], ["Mg", "2g", 0, 0, 0.2094], ["Mg", "2g", 0, 0, 0.4173], ["Ag", "1d", 0.5, 0.5, 0.5], ["In", "2h", 0.5, 0.5, 0.1046], ["In", "2h", 0.5, 0.5, 0.313]], "relaxed_in": "r²SCAN", "starting_structure": "a guess, made by putting other elements into another crystal's structure, and relaxing or resizing it with learned potentials", "slab": {"atoms": 40, "thickness_A": 12.9, "surface_cell": {"a": 3.23, "b": 20.89, "gamma": 90.0}}}, "ground_state": {"method": "r²SCAN", "program": "dft", "energy_above_hull_meV_per_atom": 10, "magnetic_order": "none"}, "notes_on_the_results": {"notes": ["The cut breaks 23.7 Mg–In (3.15 to 3.17 Å), 7.4 Mg–Mg (3.23 Å), 5.9 In–In (3.23 Å), 5.9 Mg–Ag (2.86 Å) and 1.5 Ag–Ag (3.23 Å) bonds per nm², for the two new faces together.", "Another cut of this face gives 0.7 J/m², as the mean of its two sides.", "The remaining notes are on the crystal's structure and ground state.", "Learned potentials relaxed some other structures of this formula and put them higher, and DFT didn't calculate them, so one may still be lower."]}, "run_times": {"this_property": ["The learned potential PET-OMat, first guess at the structure, which DFT may not use (10 atoms): 8 s on 4 vCPUs (Intel Xeon).", "The learned potential PET-OMat, screening and relaxations of candidate slabs, 3 runs (at most 112 atoms): from 30 s (1 face) to 3.4 min (15 faces) on 16 vCPUs, summing to 4.5 min.", "r²SCAN relaxation in a fixed cell, 6 runs (cell with vacuum, 4 steps): from 6 s (10 atoms, 144 k-points) to 2.4 min (50 atoms, 24 k-points) on 16 vCPUs, summing to 6.5 min.", "r²SCAN single point, 8 runs: from 12 s (10 atoms, 1,156 k-points) to 2.3 min (40 atoms, 51 k-points, cell with vacuum) on 16 vCPUs (Intel Xeon), summing to 10 min.", "r²SCAN single point, 2 runs (10 atoms, 289 k-points, cell with vacuum): 46 to 53 s each on 4 vCPUs (Intel Xeon).", "Together these used 5.7 vCPU-hours.", "These runs were for 6 cuts of its faces together."]}}